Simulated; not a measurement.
{"formula": "BaLaCrTiO6", "space_group": "F-43m", "property": "refractive index and optical absorption", "method": {"name": "r²SCAN+U by independent particles, moved to HSE06's gap, without excitons, local fields, phonons or spin–orbit coupling", "program": "dft", "known_error": "We have no test on magnets, and in our tests on 54 other crystals with direct gaps over 1.2 eV, it missed the refractive index measured below the gap by 3% on average."}, "notes": ["In a magnet one shift for all transitions is crude, and those within an ion's own shell, which colour many such crystals, are missing. Its magnetic order, with its orbitals, has less symmetry than the given structure, and so adds to any difference between polarisations. Domains, or warmth, would average that part out. r²SCAN+U misplaces the f levels of La, so the transitions from or to them are unreliable.", "The onsets share the error of HSE06's gap. In our tests on 44 magnetic insulators of 3d metals, HSE06 missed the measured gap, mostly an edge of absorption, by 0.7 eV on average, and was usually too wide.", "The remaining notes are on the crystal's structure and ground state.", "In our tests on oxides, the gap in r²SCAN with a U missed measured ones by 0.5 eV on average, and was about as often too wide as too narrow.", "r²SCAN+U can choose the wrong magnetic order, or give one to a crystal that really has none."], "caution": "Some of these results are doubtful; see the notes after them.", "structure": {"cell": {"a": 7.877}, "sites": [["Ba", "4a", 0, 0, 0], ["La", "4b", 0.5, 0.5, 0.5], ["Cr", "4c", 0.25, 0.25, 0.25], ["Ti", "4d", 0.75, 0.75, 0.75], ["O", "24g", 0.5016, 0.25, 0.25]], "relaxed_in": "r²SCAN+U (U = 1 eV on Cr and 1.4 eV on Ti)", "starting_structure": "a calculated one from the Materials Project"}, "values": {"refractive_index_at_long_wavelengths": 2.26, "electronic_permittivity": 5.12, "refractive_index_at_589_nm": 2.34, "abbe_number": 22, "onset_of_direct_absorption_at_1_per_μm_eV": 4.08, "onset_above_band_gap_eV": 0.76, "onset_of_direct_absorption_at_10_per_μm_eV": 4.16, "direct_absorption_at_589_nm_per_μm": 0, "efficiency_of_an_ideal_solar_cell_0.5_μm_thick_by_direct_absorption_percent": 0.1}, "ground_state": {"method": "r²SCAN+U", "program": "dft", "energy_above_hull_meV_per_atom": 37, "magnetic_order": "antiferromagnetic"}, "notes_on_the_results": {"notes": ["Every transition is moved up by 1.16 eV, which makes the least direct gap 3.53 eV, as in HSE06. The band gap in HSE06 is 3.32 eV, and without phonons nothing is absorbed between the two.", "The transition across r²SCAN+U's least direct gap is weak: its Kane energy 2|p|²/m is 0.01 eV, as a mean over polarisations. That is summed over the 2 transitions within about 0.03 eV of the lowest. The first transition at that point whose mean Kane energy is 1 eV or more lies 0.67 eV higher.", "Direct absorption that is under 1 per μm, but can still matter in a thick piece, begins at the least direct gap of 3.53 eV.", "The polarisations' onsets lie close together: their spread, from where one reaches 1 per μm to where all do, is 0.06 eV.", "Up to 11 eV, the mean ε₂, smoothed, has peaks of 4.8 at 4.3 eV, 8.1 at 6.1 eV and 5.8 at 8.3 eV.", "The order of its spins splits polarisations that the given structure makes alike, so the spread of the onsets is unsure, and the birefringence may owe something to that order."]}, "run_times": {"this_property": ["HSE06 single point with band energies (20 atoms, 32 k-points, bands at 1 k-point, spin-polarised): 55 s on 16 vCPUs (AMD EPYC).", "r²SCAN+U single point with independent-particle optics, 2 runs (20 atoms, 216 k-points, spin-polarised): 47 s (1 k-point for the optics, 82 empty bands) and 18 min (110 empty bands) on 16 vCPUs (AMD EPYC).", "Together these used 5.4 vCPU-hours."]}}